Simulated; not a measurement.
{"formula": "Rb2CuCl4", "space_group": "Cmce", "property": "the elastic constants, and the bulk, shear and Young's moduli", "method": {"name": "small strains, starting from the crystal as relaxed in PBE", "program": "our DFT code", "run_in": "PBE", "as_run": ["Our DFT code strained the relaxed crystal, in PBE."], "by_quantity": ["bulk modulus: PBE, Hill's mean"], "in_general": "The cell is strained slightly along each independent direction, its atoms are relaxed, and the elastic constants are read from the stresses, in the ground state's own method and magnetic order. The moduli are Hill's means for a dense polycrystal at 0 K. They say how a perfect crystal gives at first, and nothing of when it yields or breaks. Our DFT code, VASP or ABINIT gives the forces and stresses, and our own scripts fit the constants to them. Outside our DFT code they also relax the atoms, and they correct VASP's stress for its cutoff."}, "notes": ["Our DFT code strained the relaxed crystal, in PBE."], "structure": {"cell": {"a": 15.761, "b": 7.329, "c": 7.329}, "sites": [["Rb", "8d", 0.3623, 0, 0], ["Cu", "4a", 0, 0, 0], ["Cl", "8d", 0.1504, 0, 0], ["Cl", "8f", 0, 0.2205, 0.2205]], "relaxed_in": "PBE", "starting_structure": "a measured one from the Crystallography Open Database"}, "values": {"bulk_modulus_in_GPa": 13, "shear_modulus_in_GPa": 7, "Young's_modulus_in_GPa": 18}, "notes_on_the_results": {"notes": ["Elastic constants in GPa (atoms relaxed under strains of about 1%, x along a and y in the plane of a and b): C₁₁ = 33.7, C₁₂ = 9.1, C₁₃ = 9.2, C₂₂ = 19.8, C₂₃ = 7.0, C₃₃ = 19.7, C₄₄ = 10.1, C₅₅ = 5.2, C₆₆ = 5.1.", "A polycrystal, by Hill's mean: bulk modulus 13.2 GPa, shear modulus 7.0 GPa, Young's modulus 17.8 GPa, Poisson's ratio 0.28."]}, "run_times": {"this_calculation": ["Our DFT code, PBE relaxation in a fixed cell for the elastic constants, 7 runs (28 atoms, 256 k-points, spin-polarised): from 57 s (1 step) to 5.1 min (5 steps) on 16 vCPUs (AMD EPYC), summing to 24 min."]}}